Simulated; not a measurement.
{"formula": "Ca2InBr5", "space_group": "Cmcm", "property": "electric field gradients and quadrupole couplings", "method": {"name": "r²SCAN+rVV10", "program": "dft", "known_error": "In our tests on 74 crystals, 83 quadrupole couplings of various elements lay typically 10% from the measured ones, and within 25% four times in five, though small ones can be far off."}, "notes": ["The gradients are for atoms at rest. Vzz is the tensor's principal value of largest size. A coupling is the size of eQVzz/h, for the isotope's tabulated quadrupole moment Q (Stone, IAEA, INDC(NDS)-0833, 2021). A site's number counts its element's sites in the structure's order.", "Spin–orbit coupling is left out, which can move the gradients at and beside In. In our tests it moved some heavy elements' by next to nothing, and Bi's in Bi₂Se₃ by over half.", "The remaining notes are on the crystal's structure and ground state.", "The gap of a halide in r²SCAN+rVV10 is typically 25 to 35% too narrow, by our tests."], "values": {"sites": {"Ca": {"Vzz_1e21_V_per_m2": 0.86, "asymmetry": 0.41, "isotope": "43Ca", "quadrupole_coupling_size_MHz": 0.848, "highest_NQR_line_MHz": 0.179}, "In": {"Vzz_1e21_V_per_m2": 3.95, "asymmetry": 0.51, "isotope": "115In", "quadrupole_coupling_size_MHz": 73.8, "highest_NQR_line_MHz": 12.0}, "Br1": {"Vzz_1e21_V_per_m2": -11.8, "asymmetry": 0.0, "Vzz_axis": "along a", "isotope": "79Br", "quadrupole_coupling_size_MHz": 88.1, "highest_NQR_line_MHz": 44.0}, "Br2": {"Vzz_1e21_V_per_m2": -2.14, "asymmetry": 0.36, "Vzz_axis": "at 40° to its shortest bond (to Ca)", "isotope": "79Br", "quadrupole_coupling_size_MHz": 16.0, "highest_NQR_line_MHz": 8.16}, "Br3": {"Vzz_1e21_V_per_m2": -10.6, "asymmetry": 0.48, "Vzz_axis": "at 86° to its shortest bond (to Ca)", "isotope": "79Br", "quadrupole_coupling_size_MHz": 78.8, "highest_NQR_line_MHz": 40.9}}}, "structure": {"cell": {"a": 5.731, "b": 12.981, "c": 14.174}, "sites": [["Ca", "8f", 0, 0.1477, 0.0601], ["In", "4c", 0, 0.4646, 0.25], ["Br", "4c", 0, 0.2293, 0.25], ["Br", "8f", 0, 0.0581, 0.6252], ["Br", "8f", 0, 0.3455, 0.5374]], "relaxed_in": "r²SCAN+rVV10", "starting_structure": "a calculated one from the Alexandria database"}, "ground_state": {"method": "r²SCAN+rVV10", "program": "dft", "energy_above_hull_meV_per_atom": 31, "magnetic_order": "none"}, "notes_on_the_results": {"notes": ["By Löwdin's projections, Br1's p orbital along the axis of Vzz holds 1.90 electrons, and the two across it 1.79 each on average; Br2's p orbital along the axis of Vzz holds 1.83 electrons, and the two across it 1.81 each on average; Br3's p orbital along the axis of Vzz holds 1.89 electrons, and the two across it 1.80 each on average. These counts move charge from anions to cations, so they compare only between sites with like neighbours, and to about 0.03 electron. In our tests an imbalance of under 0.2 electron followed the gradient poorly."]}, "run_times": {"this_property": ["r²SCAN+rVV10 single point with electric field gradients (16 atoms, 80 k-points): 5 s on 16 vCPUs (AMD EPYC).", "r²SCAN+rVV10 single point (16 atoms, 80 k-points): 15 s on 16 vCPUs (Intel Xeon).", "Together these used 5.3 vCPU-minutes."]}}